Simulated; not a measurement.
{"formula": "Au3ZnAl", "space_group": "Cmcm", "property": "optical response and colour of a metal", "method": {"name": "r²SCAN", "program": "dft", "known_error": "In our tests on 21 metals, its reflectance near 633 nm missed the measured one by 4 percentage points in the median, but by 19 to 28 in copper, TiN and AuAl₂, and in an earlier test by 38 in VN."}, "notes": ["The spectrum is that of independent particles, without local fields or spin–orbit coupling. The free electrons' damping isn't calculated, but taken as 0.1 eV. The transitions between bands are smeared by 0.1 eV, and their lifetimes, which would smooth peaks and dips, are left out.", "A reflectance is a flat surface's at normal incidence, and the colour is that of its mirror reflection in daylight. They and ε are means over polarisations. The film is free-standing and has that mean ε, and the sunlight is AM1.5G. The sphere is far smaller than the wavelength, and a value for a range is a mean over photon energy.", "r²SCAN puts the filled d bands of Au too high, so any transitions from them begin too low, in a true metal by some tenths of an eV.", "The lowest plasmon is taken as the first energy at which ε₁ rises through zero with an ε₂ under 2, or under 5 if that zero is sharp."], "caution": "The crystal's structure or ground state is in some doubt; see the notes after the results.", "values": {"unscreened_plasma_energy_of_free_electrons_eV": 8.08, "polarisation_of_plasmon_and_onset": "none, as they are those of the mean ε", "lowest_plasmon_eV": null, "interband_onset_eV": null, "reflectance_percent": {"450 nm": 69, "550 nm": 74, "633 nm": 78, "650 nm": 79}, "permittivity_at_633_nm": {"ε1": -20, "ε2": 16}, "interband_ε2": {"0.5 eV": 51, "0.75 eV": 61, "1 eV": 30, "1.25 eV": 21, "1.5 eV": 22, "2 eV": 14, "3 eV": 8.1, "5 eV": 3.9}, "plasmonic_quality_−ε1/ε2_at_633_nm": 1.3, "colour_CIELAB": {"L*": 89, "a*": 2, "b*": 4, "C*": 4}, "sunlight_absorbed_by_an_opaque_piece_percent": 21, "daylight_through_a_10_nm_film_percent": 25, "width_of_hyperbolic_range_eV": 0.0, "absorption_of_a_small_sphere_in_water_um2_per_um3": {"400 to 700 nm": 14, "700 to 1350 nm": 2.4}, "mean_interband_ε2_from_800_to_2500_nm": 36}, "structure": {"cell": {"a": 4.43, "b": 16.429, "c": 4.433}, "sites": [["Au", "4c", 0, 0.06, 0.25], ["Au", "4c", 0, 0.2499, 0.25], ["Au", "4c", 0, 0.4396, 0.25], ["Zn", "4c", 0, 0.6515, 0.25], ["Al", "4c", 0, 0.8493, 0.25]], "relaxed_in": "r²SCAN", "starting_structure": "a calculated one from the Alexandria database"}, "ground_state": {"method": "r²SCAN", "program": "dft", "energy_above_hull_meV_per_atom": 42, "magnetic_order": "none"}, "notes_on_the_results": {"notes": ["The free electrons' plasma energy is 8.08 eV (8.0 along a, 8.1 along b and 8.1 along c). The mean ε₁ first rises through zero at 5.88 eV, but with an ε₂ of 3.7 that is too damped to count as a plasmon. With such a loss a zero counts only if its width is under a fifth of its energy, and this one's width is 4.05 eV. The mean ε has no plasmon up to 21 eV.", "The mean ε₂ of the transitions between bands is already over 1 at 0.3 eV, the lowest energy that is looked at, so no onset is given.", "Between 0.5 and 5 eV, a small sphere of it in water absorbs with its most prominent peak at 4.44 eV, where its cross-section for each volume is 106 μm² per μm³ and ε is −2.6 + 3.7i for the polarisation that absorbs most. The sphere's plasmon needs ε₁ near −3.5 and a small ε₂.", "From 5.85 eV to 6.19 eV, ε₁ is negative for one polarisation and positive for another, and that is the widest of several such stretches. But to count as hyperbolic it has to be larger in size than ε₂ in both, and no such range is 0.05 eV wide. Within that stretch it comes nearest at 5.89 eV, where ε is 0.10 + 3.6i along a, −0.11 + 3.9i along b and 0.06 + 3.6i along c.", "The remaining notes are on the crystal's structure and ground state.", "The crystal's relaxation began in space group C2/c with 10 atoms in the primitive cell, and ended within 0.03 Å of the higher symmetry of space group Cmcm.", "Started from a learned potential's guess instead, DFT relaxes the crystal into another form, with space group Cmcm and 16.26 Å³ per atom, which is 7 meV per atom lower, and which the energy above the hull doesn't count."]}, "run_times": {"this_property": ["r²SCAN single point with independent-particle optics (10 atoms, 384 k-points, 192-point k-mesh for the optics, 123 bands, k·p interpolation between the k-points): 3.0 min on 4 vCPUs (Intel Xeon)."]}}